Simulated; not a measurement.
{"material": "PdBe5", "space_group": "F-43m (216)", "method": "Plane-wave PAW DFT in our DFT code, on a perfect, fully ordered crystal, which may really be disordered, or stable only at another pressure or temperature. The main method, r²SCAN, relaxed it at 0 K within its space group, and searched its primitive cell for a lower electronic or magnetic state. Its Fermi surface is in r²SCAN, PBEsol, LAK (the meta-GGA of Lebeda, Aschebrock and Kümmel), HSE06 and r²SCAN with spin–orbit coupling, all from that structure and any moments, with no further search. Spin–orbit coupling is left out unless it's named. The interpolated bands were cut into sheets at a row of energies, for a thermal mean at 295 K, and Chambers's formula was summed over the electrons' semiclassical orbits on them, without magnetic breakdown. Except in any section on phonons, the scattering isn't calculated. Every state is assumed to have either the same mean free path λ or the same relaxation time, whose size then cancels from the weak-field Hall coefficient.", "definitions": "The Hall tensor R is that of E = (R B) × J, and is negative for electrons. Its mean is a third of its trace. The Hall density is 1/|eR|, from that mean, and counts the carriers only for a single round pocket. ρλ is the resistivity times an equal path, and its mean is that of the mean conductivity. The Hall mobility is the size of the mean R over the mean resistivity, so in an anisotropic metal it mixes directions. It's left out where the anisotropy is extreme, or puts it above the mobility for every choice of axes. The ballistic conductance is per area of the named plane. x lies along a, y in the plane of a and b, and z at right angles to both.", "tests": "Our tests, as shares of a Hall tensor's largest component (or of 0.5e-10 m³/C, if that is more), for assumed scattering: in the main method, finer meshes and sheets moved about 4,000 metals' tensors at 0 K by a median 0.3%, about one in 100 by over 10%, and the worst by 56%. Our own sum over the triangles stands in for the orbits where the usual sheets failed, where ρλ differs over tenfold between directions, or where the tensors at 0 and 295 K lie very far apart. In PBEsol, VASP with BoltzTraP2 repeated 131 cells of up to 8 atoms within a median 2.5% for equal paths and 5% for equal times, though a tenth were over about 20% off, and the worst 73%. The finer settings moved the mean transverse magnetoresistance at 100 T nm by a median 0.3% of itself and up to 20%, where it's over 0.001%. HSE06's k-mesh is twice as coarse as the others', and neither it nor the phonons' meshes were tested.", "lab_check": "Our Hall coefficients missed their lab check, which was fixed beforehand for equal paths. In 15 nonmagnetic compounds at room temperature, two of them silicides and none an aluminide, the main method's differed from the measured ones by a median 59%, with one sign wrong, and 5 of 14 elements' signs were wrong too. For equal times the compounds' differed by 57%, with no sign wrong. With the phonons' own scattering they differed by 39%, with no sign wrong, in the 14 that gave a value. Most of the measurements are of films or were read off figures, and three doubtful ones were left out. Other studies of three of our worst misses, which we looked for only afterwards, differ from those used by up to tenfold and lie nearer to ours, so these figures may overstate our errors up to twofold.", "series": ["The Be–Pd system: Hall coefficients"], "with_the_phonons'_scattering": "Its phonons weren't calculated, so its stability is unchecked too.", "Hall_coefficient_at_295_K_for_assumed_scattering_1e-10_m3_C": {"r²SCAN": {"equal_mean_free_paths": 7.37, "equal_relaxation_times": 19.9}, "PBEsol": {"equal_mean_free_paths": 8.44, "equal_relaxation_times": 22.4}, "LAK": {"equal_mean_free_paths": 5.72, "equal_relaxation_times": 17.1}, "HSE06": {"equal_mean_free_paths": 8.65, "equal_relaxation_times": 20.7}, "r²SCAN with spin–orbit coupling": {"equal_mean_free_paths": 7.54, "equal_relaxation_times": 20.4}}, "its_mean_for_equal_paths": {"sign": "All 5 methods with a value have it positive, though they share that assumption.", "range_across_methods_1e-10_m3_C": 2.93, "as_percent_of_their_mean_size": 39.0}, "from_that_mean": {"r²SCAN": {"sign": "as of holes", "Hall_density_1e22_per_cm3": 0.847, "Hall_density_per_atom": 0.0753, "Hall_mobility_for_each_nm_of_path_cm2_V_s": 3.02}, "PBEsol": {"sign": "as of holes", "Hall_density_1e22_per_cm3": 0.739, "Hall_density_per_atom": 0.0657, "Hall_mobility_for_each_nm_of_path_cm2_V_s": 3.25}, "LAK": {"sign": "as of holes", "Hall_density_1e22_per_cm3": 1.09, "Hall_density_per_atom": 0.097, "Hall_mobility_for_each_nm_of_path_cm2_V_s": 2.51}, "HSE06": {"sign": "as of holes", "Hall_density_1e22_per_cm3": 0.722, "Hall_density_per_atom": 0.0642, "Hall_mobility_for_each_nm_of_path_cm2_V_s": 3.34}, "r²SCAN with spin–orbit coupling": {"sign": "as of holes", "Hall_density_1e22_per_cm3": 0.828, "Hall_density_per_atom": 0.0737, "Hall_mobility_for_each_nm_of_path_cm2_V_s": 3.06}}, "by_band_in_r²SCAN_for_equal_paths": {"about": "The bands near the Fermi level, upwards in energy, but for those with next to no part. Two that a screw axis sticks together on a face of the zone count as one.", "bands": [{"percent_of_the_conductivity": 0.0, "part_of_the_mean_Hall_coefficient_1e-10_m3_C": 0.009}, {"percent_of_the_conductivity": 60.3, "part_of_the_mean_Hall_coefficient_1e-10_m3_C": 13.3}, {"percent_of_the_conductivity": 39.7, "part_of_the_mean_Hall_coefficient_1e-10_m3_C": -5.94}]}, "magnetoresistance": {"about": "The rise of the resistivity in a field, in % and to no finer than 0.001, for equal paths. It depends only on the field times the path. A mean is over fields and currents along x, y and z. These values have no lab check.", "transverse_mean": {"r²SCAN": {"100 T nm": 0.95, "1000 T nm": 65.0}, "PBEsol": {"100 T nm": 0.97, "1000 T nm": 68.0}, "LAK": {"100 T nm": 1.0, "1000 T nm": 63.0}, "HSE06": {"100 T nm": 0.92, "1000 T nm": 67.0}, "r²SCAN with spin–orbit coupling": {"100 T nm": 0.96, "1000 T nm": 66.0}}, "longitudinal_mean": {"r²SCAN": {"100 T nm": 0.23, "1000 T nm": 4.6}, "PBEsol": {"100 T nm": 0.21, "1000 T nm": 4.3}, "LAK": {"100 T nm": 0.34, "1000 T nm": 6.2}, "HSE06": {"100 T nm": 0.18, "1000 T nm": 3.8}, "r²SCAN with spin–orbit coupling": {"100 T nm": 0.23, "1000 T nm": 4.5}}}, "Fermi_surface": {"r²SCAN": {"rho_lambda_1e-16_ohm_m2": 24.4, "mean_speed_1e5_m_s": 5.3, "ballistic_conductance_1e15_S_m2": {"(001)": 0.314, "(110)": 0.304, "(111)": 0.303}}, "PBEsol": {"rho_lambda_1e-16_ohm_m2": 26.0, "mean_speed_1e5_m_s": 4.88, "ballistic_conductance_1e15_S_m2": {"(001)": 0.295, "(110)": 0.285, "(111)": 0.284}}, "LAK": {"rho_lambda_1e-16_ohm_m2": 22.8, "mean_speed_1e5_m_s": 5.42, "ballistic_conductance_1e15_S_m2": {"(001)": 0.336, "(110)": 0.325, "(111)": 0.324}}, "HSE06": {"rho_lambda_1e-16_ohm_m2": 25.9, "mean_speed_1e5_m_s": 5.76, "ballistic_conductance_1e15_S_m2": {"(001)": 0.296, "(110)": 0.287, "(111)": 0.285}}, "r²SCAN with spin–orbit coupling": {"rho_lambda_1e-16_ohm_m2": 24.7, "mean_speed_1e5_m_s": 5.28, "ballistic_conductance_1e15_S_m2": {"(001)": 0.311, "(110)": 0.301, "(111)": 0.3}}}, "at_0_K": {"Hall_coefficient_1e-10_m3_C": {"r²SCAN": {"equal_mean_free_paths": 8.48, "equal_relaxation_times": 20.8}}, "largest_change_of_a_component_with_finer_meshes_and_sheets_in_r²SCAN": {"equal_mean_free_paths": {"1e-10_m3_C": 0.016, "percent_of_the_largest_component": 0.2}, "equal_relaxation_times": {"1e-10_m3_C": 0.03, "percent_of_the_largest_component": 0.1}}}, "copper_calculated_likewise": {"Hall_coefficient_at_295_K_1e-10_m3_C": {"with_the_phonons'_scattering": {"r²SCAN": -0.399, "PBEsol": -0.389, "RPBE": -0.477}, "equal_mean_free_paths": {"r²SCAN": -0.357, "PBEsol": -0.358, "LAK": -0.35, "HSE06": -0.375}, "equal_relaxation_times": {"r²SCAN": -0.452, "PBEsol": -0.453, "LAK": -0.444, "HSE06": -0.472}}, "transverse_magnetoresistance_at_100_T_nm_percent": {"r²SCAN": 0.027, "PBEsol": 0.027, "LAK": 0.027, "HSE06": 0.028}}, "structure_in_r²SCAN": {"conventional_cell": {"lengths_A": [5.9761, 5.9761, 5.9761], "angles_deg": [90.0, 90.0, 90.0]}, "primitive_vectors_A": [[0.0, 2.9881, 2.9881], [2.9881, 0.0, 2.9881], [2.9881, 2.9881, 0.0]], "fractional_sites": [["Pd", 0.0, 0.0, 0.0], ["Be", 0.25, 0.25, 0.25], ["Be", 0.6248, 0.6248, 0.6248], ["Be", 0.6248, 0.6248, 0.1255], ["Be", 0.6248, 0.1255, 0.6248], ["Be", 0.1255, 0.6248, 0.6248]]}, "run_times": ["r²SCAN relaxation of the crystal, with a search for lower electronic states, in our DFT code (6 atoms): 28 s on 32 vCPUs (AMD EPYC).", "r²SCAN Fermi sheets at 295 K, with their orbits in a magnetic field, in our DFT code (6 atoms): 54 s on 16 vCPUs (AMD EPYC).", "r²SCAN Fermi sheets at 0 K, with their orbits in a magnetic field, in our DFT code, 2 runs (6 atoms): 16 to 25 s each on 16 vCPUs (Intel Xeon).", "PBEsol Fermi sheets at 295 K, with their orbits in a magnetic field, in our DFT code (6 atoms): 88 s on 16 vCPUs (Intel Xeon).", "LAK Fermi sheets at 295 K, with their orbits in a magnetic field, in our DFT code (6 atoms): 68 s on 16 vCPUs (Intel Xeon).", "HSE06 Fermi sheets at 295 K, with their orbits in a magnetic field, in our DFT code (6 atoms): 44 s on 16 vCPUs (Intel Xeon).", "r²SCAN with spin–orbit coupling Fermi sheets at 295 K, with their orbits in a magnetic field, in our DFT code (6 atoms): 74 s on 16 vCPUs (AMD EPYC)."]}